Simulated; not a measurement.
{"formula": "CsHgBr2", "space_group": "I-42m", "property": "Bader charges", "method": {"name": "r²SCAN+rVV10, with Bader's analysis of the density", "program": "our DFT code", "known_error": "In our tests on over 100 crystals, our DFT code's and VASP's mean charges of an element differed by 0.01 e in the median, and by about 0.3 e at most, in perchlorates, where our DFT code's match a calculation with all the electrons."}, "notes": ["A Bader charge is not an oxidation state: in a salt it's usually smaller, and in an alloy it also counts how the atoms share the space.", "Our own script averages the atoms' charges, and gives any maximum of the density on a bond between two like atoms of a non-metal or metalloid to those atoms.", "The values leave out spin–orbit coupling."], "caution": "The crystal's structure or ground state is in some doubt; see the notes after the results.", "structure": {"cell": {"a": 7.892, "c": 9.617}, "sites": [["Cs", "4c", 0, 0.5, 0], ["Hg", "4e", 0, 0, 0.1372], ["Br", "8i", 0.2132, 0.2132, 0.2739]], "relaxed_in": "r²SCAN+rVV10", "starting_structure": "a calculated one from the Alexandria database"}, "values": {"mean_charges_e": {"Cs": 0.84, "Hg": 0.38, "Br": -0.61}, "mean_basin_volumes_Å3": {"Cs": 37.8, "Hg": 27.8, "Br": 39.0}}, "ground_state": {"method": "r²SCAN+rVV10", "program": "our DFT code", "energy_above_hull_meV_per_atom": 36, "magnetic_order": "none"}, "notes_on_the_results": {"notes": ["The basins leave out 4% of the cell, where the density is under 0.001 electrons per bohr³.", "The remaining notes are on the crystal's structure and ground state.", "The crystal's relaxation began in space group Cm with 8 atoms in the primitive cell, and ended within 0.03 Å of the higher symmetry of space group I-42m.", "At its size, the gap in r²SCAN+rVV10 is typically 20 to 40% too narrow, by our tests, and can be under half the real one."]}, "run_times": {"this_property": ["Our DFT code, r²SCAN+rVV10 single point with Bader charges (8 atoms, 5×5×5 k-mesh): 62 s on 4 vCPUs (Intel Xeon)."]}}